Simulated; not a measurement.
{"formula": "Cs2RbPuF6", "space_group": "Fm-3m", "property": "orbital make-up of the electronic states", "method": {"name": "r²SCAN+U (U = 1 eV on Pu), with Löwdin's projections of the states", "program": "dft", "known_error": "We haven't tested it with a U on an f shell, and without a U another choice of orbitals often changes a share by 10 to 60% of itself, and typically moves a centre by 0.1 eV, or by 0.3 for an early metal's d and 0.7 for a metal's p."}, "notes": ["The DFT code projects the states on free atoms' orbitals, made orthogonal by Löwdin's method, and our own script averages over energy, so counts and shares are approximate.", "A shell's centre is the mean energy of the middle 80% of its filled states, over all its element's atoms, and its marks are the means around their 10% and 90% points. Its count includes its share of the bonds, so a formally empty shell has one too.", "What a shell has below the lowest energy that is counted, as in the 2s bands of N, O and F, is left out, so its count can be short.", "Energies are from the valence-band top, and states are counted down to −12 eV, or −17 for Cs 5p and Rb 4p. A shell may have gaps between its marks, so its centre is a mean and needn't be a level. Weight in a distant band can pull a mark far out, and the centre too.", "The U lowers the filled states of the shell that it acts on and raises the empty ones, so these figures depend on its size.", "In reality the 5f states of Pu are much changed by spin–orbit coupling and by correlation, which are left out, so their figures are only a rough guide.", "The shares of the highest filled and the lowest empty state are means over any states that are degenerate with them. Those within 0.3 eV can differ, since a flatter band nearby can outweigh that state.", "The rest of the states lies in shells that aren't named, such as most elements' outer s, or in no orbital, as between the atoms. At the lowest empty state it is so large that the named shells are a poor description. Most metals' empty p shells aren't projected on, so their neighbours' counts and shares take in part of that weight.", "The empty d shell of Cs isn't projected on, so the other atoms' shares take in part of that weight.", "The d shell of Pu is wide enough to take in part of the neighbours' states, so its weight in the filled states can be too high.", "These states are calculated without spin–orbit coupling, which would split Cs 5p and Rb 4p.", "The remaining notes are on the crystal's structure and ground state.", "With spin–orbit coupling a gap in r²SCAN+U is usually too narrow, so it needn't be nearer the real one than the gap without.", "r²SCAN+U can choose the wrong magnetic order, or give one to a crystal that really has none."], "caution": "The crystal's structure or ground state is in some doubt; see the notes after the results.", "values": {"filled_shells": {"Cs 5p": {"electrons_per_atom": 5.9, "centre_eV": -9.63, "lower_mark_eV": -9.7, "upper_mark_eV": -9.5}, "Rb 4p": {"electrons_per_atom": 6.0, "centre_eV": -10.73, "lower_mark_eV": -10.8, "upper_mark_eV": -9.8}, "Pu 6d": {"electrons_per_atom": 1.0, "centre_eV": -5.72, "lower_mark_eV": -8.1, "upper_mark_eV": -5.5}, "Pu 5f": {"electrons_per_atom": 5.2, "centre_eV": -0.36, "lower_mark_eV": -3.1, "upper_mark_eV": 0.0}, "F 2p": {"electrons_per_atom": 5.6, "centre_eV": -5.16, "lower_mark_eV": -5.8, "upper_mark_eV": -4.7}}, "shares_within_0.3_eV_of_the_valence_band_top_percent": {"Pu 5f": 96, "F 2p": 4, "the rest": 1}, "shares_within_0.3_eV_of_the_conduction_band_bottom_percent": {"Pu 5f": 91, "F 2p": 5, "the rest": 4}, "shares_of_the_highest_filled_state_percent": {"Pu 5f": 100}, "shares_of_the_lowest_empty_state_percent": {"the rest": 100}, "other_spins_edge_below_the_valence_band_top_eV": 4.37, "other_spins_edge_above_the_conduction_band_bottom_eV": 0.1, "top_and_bottom_have_opposite_spins": false}, "structure": {"cell": {"a": 9.864}, "sites": [["Cs", "8c", 0.25, 0.25, 0.25], ["Rb", "4a", 0, 0, 0], ["Pu", "4b", 0.5, 0.5, 0.5], ["F", "24e", 0.2692, 0, 0]], "relaxed_in": "r²SCAN+U (U = 1 eV on Pu)", "starting_structure": "a calculated one from the Alexandria database"}, "ground_state": {"method": "r²SCAN+U", "program": "dft", "energy_above_hull_meV_per_atom": 37, "magnetic_order": "ferromagnetic", "kind_of_order_is_decided_in_this_method": false}, "notes_on_the_results": {"notes": ["The highest energy at which Cs 5p holds most of the states is −9.49 eV, and the next band begins 3.35 eV above that. The highest energy at which Rb 4p holds most of the states is −10.64 eV, and the next band begins 0.85 eV above that.", "The remaining notes are on the crystal's structure and ground state.", "The ground state's moments on plutonium are the spins alone, without the orbital moments that spin–orbit coupling brings. The real moments on plutonium, and their order, may be quite different, or they may vanish.", "The magnetic order is undecided, since the lowest states are too close to rank with confidence.", "An order of the f orbitals strains the crystal by up to 0.6% and shifts atoms by up to 0.01 Å, which is averaged out in the structure that is given.", "The electrons with a U may settle in several states, and this is the lowest that a search found in this cell."]}, "run_times": {"this_property": ["r²SCAN+U single point with density of states (10 atoms, 5×5×5 k-mesh, 11×11×11 k-mesh for the density of states, spin-polarised): 34 s on 16 vCPUs (Intel Xeon)."]}}